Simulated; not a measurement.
{"formula": "Cu2Al6O5(BO3)4", "space_group": "Cm", "property": "Bader charges", "method": {"name": "r²SCAN+U (U = 3 eV on Cu), with Bader's analysis of the density", "program": "our DFT code", "known_error": "In our tests on over 100 crystals, our DFT code's and VASP's mean charges of an element differed by 0.01 e in the median, and by about 0.3 e at most, in perchlorates, where our DFT code's match a calculation with all the electrons."}, "notes": ["Sites are numbered by element in the order of the structure's list, and are given only where an element's atoms differ by 0.05 e or more.", "A Bader charge is not an oxidation state: in a salt it's usually smaller, and in an alloy it also counts how the atoms share the space.", "Our own script averages the atoms' charges, and gives any maximum of the density on a bond between two like atoms of a non-metal or metalloid to those atoms.", "The remaining notes are on the crystal's structure and ground state.", "In our tests on ten oxides and oxychlorides of divalent Cu, the gap in r²SCAN with a U missed measured ones by 0.4 eV on average, and was from 1.0 too narrow to 0.4 too wide.", "r²SCAN+U can choose the wrong magnetic order, or give one to a crystal that really has none."], "structure": {"cell": {"a": 14.792, "b": 5.673, "c": 10.577, "beta": 134.37}, "sites": [["Cu", "2a", 0, 0, 0], ["Cu", "2a", 0.1572, 0, 0.9465], ["Al", "2a", 0.2127, 0, 0.3721], ["Al", "2a", 0.3705, 0, 0.3188], ["Al", "4b", 0.4323, 0.2509, 0.1538], ["Al", "4b", 0.4402, 0.2485, 0.6638], ["B", "2a", 0.4189, 0, 0.8988], ["B", "2a", 0.6814, 0, 0.8902], ["B", "2a", 0.6876, 0, 0.4189], ["B", "2a", 0.9448, 0, 0.4173], ["O", "2a", 0.0432, 0, 0.2302], ["O", "2a", 0.2047, 0, 0.1951], ["O", "2a", 0.3346, 0, 0.1083], ["O", "2a", 0.3969, 0, 0.5156], ["O", "2a", 0.4261, 0, 0.7749], ["O", "2a", 0.5591, 0, 0.2869], ["O", "2a", 0.8111, 0, 0.0338], ["O", "2a", 0.9408, 0, 0.5416], ["O", "2a", 0.9735, 0, 0.7998], ["O", "4b", 0.1146, 0.2952, 0.8182], ["O", "4b", 0.2533, 0.2875, 0.4841], ["O", "4b", 0.4164, 0.2046, 0.964], ["O", "4b", 0.444, 0.2883, 0.3509]], "relaxed_in": "r²SCAN+U (U = 3 eV on Cu)", "starting_structure": "a calculated one from the Materials Project"}, "values": {"mean_charges_e": {"Cu": 1.25, "Al": 2.59, "B": 2.43, "O": -1.63}, "charges_of_unlike_sites_e": {"O1": -1.63, "O2": -1.61, "O3": -1.6, "O4": -1.72, "O5": -1.68, "O6": -1.68, "O7": -1.68, "O8": -1.67, "O9": -1.46, "O10": -1.58, "O11": -1.68, "O12": -1.58, "O13": -1.68}, "mean_basin_volumes_Å3": {"Cu": 10.1, "Al": 3.3, "B": 1.7, "O": 14.8}}, "ground_state": {"method": "r²SCAN+U", "program": "our DFT code", "energy_above_hull_meV_per_atom": 8, "magnetic_order": "antiferromagnetic"}, "notes_on_the_results": {"notes": ["The basins leave out 6% of the cell, where the density is under 0.001 electrons per bohr³."]}, "run_times": {"this_property": ["Our DFT code, r²SCAN+U single point with Bader charges (58 atoms, 72 k-points, spin-polarised): 2.5 min on 16 vCPUs (AMD EPYC)."]}}